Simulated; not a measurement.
{"step": "cyclo[CCCH2CH2CCHCH2CH]* + O* → cyclo[CCCH2CH2CCCH2CH]* + OH*", "face": "Ir(100)", "about": "Part of a network of reactions for the thermal atomic layer deposition of Ir on itself. The slab was cut from the crystal at rev-vdW-DF2's lattice (a = 3.859 Å), and is 7.7 Å thick, with its lowest 60% of atoms held. In rev-vdW-DF2 its surface energy is 22% above that of the lowest face that was tried, (111). In rev-vdW-DF2's tests of this slab with Cl, CO and an adatom, a finer k-mesh than the energies' moved an energy of adsorption by up to 0.009 eV (0.5%), a wider cell (where the site was the same) by 0.02 eV (0.9%), and more held layers by 0.06 eV (3.3%), where the percentages are of those energies' mean size. This face is as it was cut. A real clean Ir(100) takes on a denser, nearly hexagonal top layer, which many adsorbates undo, and which wasn't calculated.", "method": "Plane-wave PAW DFT in our DFT code. rev-vdW-DF2 made the structures and vibrations, from starts that learned potentials proposed, and r²SCAN+rVV10, optB88-vdW and RPBE are single points on those structures. optB88-vdW is close kin to rev-vdW-DF2, so their agreement shows little, and RPBE has no dispersion, so it binds large fragments too weakly. A star marks what is adsorbed. Each fragment is alone in its cell on a clean face, where a film that grows is crowded and rough. Energies are electronic, with no zero-point energy unless they say so. The slab is Ir80, with its lowest 48 atoms held, in a cell of 1.19 nm² by 25 Å, with a dipole correction. Its k-mesh is 2×2 shifted for structures and 3×3 shifted for energies, which are extrapolated from a Gaussian smearing of 0.2 eV. Each energy had a search for lower electronic states. rev-vdW-DF2's also tested for a magnet, and the other methods have spin only where it found one. Wavenumbers are with the slab held still, so by the reduced mass the stretch of a bond to one of its atoms is too low, by up to about half where that atom is much the lighter. Reactants and products are each at their lowest found, and apart, from runs that aren't among those timed here. Atoms count as bonded within 1.22 times the sum of their covalent radii plus 0.1 Å, and hollows of different stacking aren't told apart.", "search": "The learned potential PET-MAD began 18 scans and 40 guesses with the bonds half made, and refined the lowest, which it also tried at 24 other places. Another learned potential climbed from 32 copies of the lowest tops. DFT tried 2 of the lowest paths, and a lower one may exist. Moves between sites and conformers are taken to be faster than the step. One calculator jumped between all these structures, which is the likely cause of any warning on its trajectory's energy.", "known_errors": ["Against 15 barriers of small molecules on Ru, Rh, Ir and NiAl, derived from measurements (three are those of functionals that match molecular beams, one of them RPBE), the mean absolute error was 0.41 eV (46% of the mean size) in rev-vdW-DF2, 0.50 (55%) in r²SCAN+rVV10, 0.35 (39%) in optB88-vdW and 0.16 (18%) in RPBE. On average rev-vdW-DF2 put the 7 from the gas 0.56 eV (77%) too low, the 5 splittings on the surface 0.29 eV (31%) too low and the 3 recombinations 0.28 eV (22%) too high. In rev-vdW-DF2, 29 differences between them of over 0.2 eV (0.87 on average) were 58% off, and 86% had the right sign. So rev-vdW-DF2 missed our pass mark (0.2 eV and 25%, with differences under 50% off and 85% right in sign). RPBE met it. Trends between faces are barely tested. No measured case had a halogen, a precursor or a large ligand, or was on Mo or a silicide.", "A random 162 steps were searched again on PET-MAD alone, about three times as hard and from another seed. In rev-vdW-DF2 its top was over 0.1 eV lower (about 14% of a typical barrier) in 24, and that much higher in 11. Only 10 of the lower ones were converged saddles that lead to the products, and those were at most 0.5 eV lower.", "As a test of the program alone, VASP made r²SCAN+rVV10 single points on the same structures for 1099 steps of smaller fragments without spin. Its barriers differed from our DFT code's by a mean 0.004 eV (0.6% of their mean size), and by at most 0.03."], "outcome": "The top is a saddle that was converged on DFT's forces, with a negative curvature along its mode. DFT relaxations from its two sides gave the structures before and after it. Those could stop at 0.05 eV/Å, so either may be a shelf and no true minimum.", "top_above_the_reactants_eV": {"rev-vdW-DF2": 1.23, "r²SCAN+rVV10": 1.28, "optB88-vdW": 1.28, "RPBE": 1.3, "range": "0.07 eV, 6% of their mean size (0.05 eV without RPBE)"}, "reaction_energy_eV": {"rev-vdW-DF2": -0.59, "r²SCAN+rVV10": -0.69, "optB88-vdW": -0.52, "RPBE": -0.58, "range": "0.17 eV, 29% of their mean size (0.17 eV without RPBE)", "signs": "agree"}, "rates": {"about": "By transition-state theory, at kT/h over the highest in free energy of the top and the two sides, with no tunnelling, diffusion or count of equivalent paths. Where two fragments meet, a constant is per site, and is to be multiplied by both coverages. The adsorbate's atoms vibrate harmonically on a rigid slab, with imaginary modes and those under 50 cm⁻¹ raised to that, which understates the entropy of what is loosely bound.", "°C": [200, 300, 400], "forward": {"rev-vdW-DF2_zero_point_change_to_the_top_eV": -0.16, "rev-vdW-DF2_prefactor_over_the_top_at_300_°C_per_s": "1.2e+13", "log10_rate_constant_per_s": {"rev-vdW-DF2": [1.6, 3.6, 5.1], "r²SCAN+rVV10": [1.1, 3.2, 4.8], "optB88-vdW": [1.1, 3.2, 4.8], "RPBE": [0.8, 3.0, 4.6], "range": [0.8, 0.6, 0.5], "range_without_RPBE": [0.5, 0.4, 0.3]}}, "backward": {"rev-vdW-DF2_zero_point_change_to_the_top_eV": -0.17, "rev-vdW-DF2_prefactor_over_the_top_at_300_°C_per_s": "1.1e+13", "log10_rate_constant_per_s": {"rev-vdW-DF2": [-4.6, -1.4, 0.8], "r²SCAN+rVV10": [-6.1, -2.7, -0.3], "optB88-vdW": [-4.3, -1.3, 0.9], "RPBE": [-5.2, -2.0, 0.3], "range": [1.8, 1.4, 1.2], "range_without_RPBE": [1.8, 1.4, 1.2]}}}, "in_rev-vdW-DF2": {"apart": {"cyclo[CCCH2CH2CCHCH2CH]*": "C to 2 Ir (×3); C to 1 Ir (×2)", "O*": "O to 2 Ir", "cyclo[CCCH2CH2CCCH2CH]*": "C to 2 Ir (×4); C to 1 Ir", "OH*": "O to 2 Ir"}, "along_the_path": {"before": {"eV_against_the_top_on_the_structures_mesh": -1.21, "parting_C10–H11_Å": 1.11, "forming_H11–O17_Å": 2.28, "bonded": "C to 2 Ir (×3); C to 1 Ir (×2); O to 2 Ir"}, "top": {"eV_against_the_top_on_the_structures_mesh": 0.0, "parting_C10–H11_Å": 1.46, "forming_H11–O17_Å": 1.26, "bonded": "C to 2 Ir (×3); C to 1 Ir (×2); O to 2 Ir"}, "after": {"eV_against_the_top_on_the_structures_mesh": -1.68, "parting_C10–H11_Å": 2.9, "forming_H11–O17_Å": 0.98, "bonded": "C to 2 Ir (×4); C to 1 Ir; O to 2 Ir"}}, "at_the_top": {"bonds_to_the_slab_Å": {"C1–Ir(s)": [2.1, 2.15], "C2–Ir(s)": [2.1, 2.12], "C9–Ir(s)": [2.09, 2.24], "C10–Ir(s)": [2.16], "C15–Ir(s)": [2.16], "O17–Ir(s)": [2.03, 2.06]}, "own_bonds_Å": {"C1–C2": 1.46, "C2–C3": 1.53, "C3–C6": 1.59, "C6–C9": 1.53, "C9–C10": 1.43, "C10–C12": 1.53, "C1–C15": 1.45, "C12–C15": 1.54}, "bader_charge_e": -1.15, "bader_charges_e": {"C1": -0.23, "C2": -0.21, "C3": 0.04, "C6": 0.04, "C9": -0.22, "C10": -0.26, "C12": 0.06, "C15": -0.08, "O17": -0.86}, "work_function_eV": {"clean": 5.81, "with_it": 4.89}, "d_band_centre_of_the_bonded_atoms_when_clean_eV": -2.02, "largest_move_of_a_slab_atom_Å": 0.21, "wavenumbers_cm-1": "1826i 152 172 194 220 232 276 288 325 341 370 408 431 440 471 515 579 616 670 686 776 811 832 842 850 934 949 975 1010 1056 1081 1127 1150 1170 1202 1223 1260 1268 1273 1316 1334 1404 1411 1427 2903 2916 2934 2974 2982 2997 3031", "structure_Å": "C1 0.00 0.00 1.53; C2 -1.46 0.06 1.57; C3 -2.16 0.57 2.83; H4 -1.55 0.31 3.72; H5 -3.13 0.07 2.94; C6 -2.42 2.13 2.77; H7 -3.49 2.30 2.57; H8 -2.19 2.58 3.76; C9 -1.60 2.82 1.68; C10 -0.22 3.12 1.91; H11 0.04 4.54 2.11; C12 0.60 2.23 2.84; H13 0.06 2.07 3.79; H14 1.55 2.73 3.09; C15 0.95 0.90 2.15; H16 1.92 0.49 2.42; O17 0.78 5.40 1.57; Ir(s) 0.82 1.31 0.03; Ir(s) 0.68 -1.40 0.12; Ir(s) -1.99 1.36 0.02; Ir(s) -2.05 -1.35 0.10; Ir(s) -2.08 4.04 0.06; Ir(s) 0.74 3.91 0.15; Ir(s) 0.67 6.84 0.14"}}, "run_times": ["a search for a fragment's poses with the learned potential PET-MAD (96 atoms): 604 s on 16 vCPUs (AMD EPYC).", "a search for a step's saddles with the learned potential PET-MAD (97 atoms): 1,744 s on 16 vCPUs (AMD EPYC).", "rev-vdW-DF2 search for a saddle and its ends in our DFT code, with the learned potential PET-MAD choosing the steps (97 atoms): 900 s on 16 vCPUs (AMD EPYC).", "rev-vdW-DF2 relaxation of a slab in our DFT code (80 atoms): 58 s on 16 vCPUs (Intel Xeon).", "rev-vdW-DF2 single point on a slab in our DFT code, with a search for lower electronic states, 3 runs (80 to 97 atoms): 29 to 641 s each on 16 vCPUs (AMD EPYC).", "r²SCAN+rVV10 single point on a slab in our DFT code, with a search for lower electronic states, 2 runs (80 to 97 atoms): 193 to 277 s each on 16 vCPUs (AMD EPYC).", "optB88-vdW single point on a slab in our DFT code, with a search for lower electronic states, 2 runs (80 to 97 atoms): 49 to 59 s each on 16 vCPUs (AMD EPYC).", "RPBE single point on a slab in our DFT code, with a search for lower electronic states, 2 runs (80 to 97 atoms): 56 to 201 s each on 16 vCPUs (AMD EPYC, Intel Xeon).", "searches for saddles and their ends with a learned potential, and not DFT (97 atoms): 14 s on one shared H100.", "rev-vdW-DF2 force constants of an adsorbate by finite differences in our DFT code, 3 runs (97 atoms): 680 to 2,900 s each on 16 vCPUs (AMD EPYC, Intel Xeon)."]}